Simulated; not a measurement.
{"formula": "C12H12CdCl2N2O2", "space_group": "P-1", "property": "lattice thermal conductivity", "of": {"temperature_K": 600}, "method": {"name": "the phonons' Boltzmann equation with three-phonon, four-phonon and isotope scattering, and wave-like tunnelling between branches, on forces from r²SCAN+rVV10", "program": "The DFT code, phono3py 4.13 and FourPhonon 1.3, with our own scripts for the force constants", "known_error": "In our tests near 300 K, some in PBEsol, crystals that were too anharmonic for this method or had imaginary modes came out at 0.3 to 4 times the measured value."}, "notes": ["Wavevectors q are in the reciprocal axes of the conventional cell.", "The remaining notes are on the crystal's structure and ground state.", "The gap in r²SCAN+rVV10 is typically 20 to 30% too narrow, by our tests."], "caution": "Some of these results are doubtful; see the notes after them.", "values": {"conductivity_W_per_m_K": null}, "structure": {"cell": {"a": 3.853, "b": 7.893, "c": 9.94, "alpha": 84.09, "beta": 82.65, "gamma": 83.68}, "sites": [["N", "2i", 0.0152, 0.2154, 0.8044], ["H", "2i", 0.0288, 0.6018, 0.0533], ["H", "2i", 0.0793, 0.9075, 0.6972], ["H", "2i", 0.1955, 0.5969, 0.766], ["H", "2i", 0.184, 0.41, 0.3173], ["H", "2i", 0.4068, 0.6062, 0.1332], ["H", "2i", 0.3437, 0.7023, 0.5309], ["Cd", "1a", 0, 0, 0], ["C", "2i", 0.0201, 0.5129, 0.7345], ["C", "2i", 0.1206, 0.6152, 0.1507], ["C", "2i", 0.1922, 0.2409, 0.6866], ["C", "2i", 0.2687, 0.9464, 0.6127], ["C", "2i", 0.3564, 0.1147, 0.5943], ["C", "2i", 0.4128, 0.8327, 0.519], ["O", "2i", 0.2223, 0.4048, 0.6365], ["Cl", "2i", 0.4186, 0.178, 0.1001]], "relaxed_in": "r²SCAN+rVV10", "starting_structure": "a measured one from the Crystallography Open Database"}, "ground_state": {"method": "r²SCAN+rVV10", "program": "dft", "energy_above_hull_meV_per_atom": 215, "magnetic_order": "none"}, "notes_on_the_results": {"notes": ["The conductivity isn't settled, since the calculation gives its phonons a mean width of 33.9% of their frequencies, counting none as over 100%, which is too wide for the method, whose limit is 8%. That width may be the method's error, since the crystal has stiff bonds, with phonons up to 3201 cm⁻¹, and where such bonds swing, as in a molecular ion, this method can overstate four-phonon scattering. Without four-phonon scattering, whose calculated rates are unsure once they are so high, the mean width would be 3.9%. The fitted force constants give no imaginary phonon.", "Much of the heat would pass by tunnelling between modes, which this method overestimates in a crystal of weakly bound layers, chains or molecules. The solution itself came to 2.23 W/(m K), as a mean over directions. That and the figures below may be far off, and count as no values. In our tests, crystals that were too anharmonic mostly came out at 0.4 to 0.9 times their measured conductivities, but CuI at 4 times. The force constants were fitted to the forces in 142 randomly displaced supercells, with Born charges found by perturbation theory with r²SCAN.", "By direction, the solution came to 2.59 W/(m K) along a, 2.07 along b and 2.18 along c, and its principal values are 1.85, 2.13 and 2.73. The lowest lies 28° from the normal to a and c. The lowest isn't settled, since much of it is tunnelling between modes, which this method overestimates across weakly bound layers or chains.", "The heat capacity is 2.72 MJ/(m³ K). In displacements as large as classical thermal motion's, the cubic forces are 16% of the harmonic ones. The strongest bonds set that figure, which says little of a loosely held atom. Over all the modes, most of which carry little heat, the phonons' widths are on average 33.9% of their frequencies, and would be 3.9% without four-phonon scattering. Four-phonon collisions make 49% of the scattering of those that carry the heat.", "Half of the heat is carried by phonons below 33 cm⁻¹, and nine tenths below 72, in a spectrum that reaches 3201 and whose widest gap runs from 1650 to 3053. Half is carried by free paths of over 5.0 nm, in modes that hold 0.29% of the heat capacity. Half is carried by phonons that are faster than 2.8 km/s, and half by those that live longer than 2.0 ps. These medians follow whichever modes still carry the heat, so more scattering can raise them.", "By frequency, in steps of 20 cm⁻¹ from zero, the shares of the heat are 6, 61, 19, 6, 2 and 2%, with 4% above 120. By branch, counted from the lowest at each wavevector, the first 6 carry 29, 41, 18, 2, 1 and 2%, and the other 87 together 7%.", "These are the 8 modes with the largest shares of the heat on this mesh of 165 wavevectors, each with its number of equivalent wavevectors, its frequency, speed and lifetime, and their joint share: branch 2 at q = (1/11, 0, 1/3), ×2, 32 cm⁻¹, 4.0 km/s, 3.4 ps, 8.5%; branch 3 at q = (0, 1/5, 0), ×2, 37 cm⁻¹, 4.7 km/s, 2.6 ps, 7.4%; branch 2 at q = (1/11, 1/5, 0), ×2, 28 cm⁻¹, 3.7 km/s, 3.5 ps, 5.6%; branch 2 at q = (0, 0, 1/3), ×2, 38 cm⁻¹, 3.0 km/s, 2.4 ps, 4.2%; branch 2 at q = (0, 1/5, 0), ×2, 29 cm⁻¹, 3.6 km/s, 2.2 ps, 3.8%; branch 1 at q = (1/11, 0, 0), ×2, 19 cm⁻¹, 3.1 km/s, 3.4 ps, 3.7%; branch 2 at q = (1/11, 0, 0), ×2, 22 cm⁻¹, 2.8 km/s, 3.9 ps, 3.5%; branch 3 at q = (1/11, 0, 0), ×2, 32 cm⁻¹, 4.0 km/s, 1.8 ps, 3.2%. The modes nearest Γ also stand for the longer waves that the mesh misses, so their shares, and those of the lowest frequencies, depend on the mesh. The four-phonon rates are sampled at random, so the lifetime and share of a mode that is scattered mostly that way can be far off.", "It would be 16% higher without four-phonon scattering, the same with one isotope of each element, and the same by relaxation times. Tunnelling between modes gives 91% of it, or 2.0 W/(m K), which is left out of the shares of the heat above. Our own correction for the longest sound waves, which phono3py's mesh samples poorly, gives 2% of the conductivity. In grains of 100 nm, whose walls scatter every phonon, it is 2.22 W/(m K), or 100% as much. That includes 2.0 W/(m K) of tunnelling, which was calculated again with the walls' scattering added to the modes' widths. Of the heat in those grains, tunnelling aside, half is carried below 36 cm⁻¹ and nine tenths below 76, and the lowest three branches carry 86%. Tunnelling isn't calculated again for the mean values without four-phonon scattering and with one isotope of each element, but is held at 2.0 W/(m K).", "By the fitted force constants, the lowest optical mode at Γ is 60 cm⁻¹, moving the atoms mostly along a, with 36% of its kinetic energy on Cd, 29% on O, 22% on C and 10% on Cl; and the lowest mode of the waves that double the cell, at q = (0, 1/2, 0), is 29 cm⁻¹, moving the atoms mostly along a, with 41% of its kinetic energy on Cd, 26% on C and 21% on Cl. Under 40 cm⁻¹ the fit can be off by tens of cm⁻¹, and can hide a weak instability. A mode can be low because its atoms are heavy, so these shares needn't show which atom is held most loosely.", "At 600 K its phonons are strongly damped. Heat then also shifts their frequencies, which is left out, and can change the value by a third or more. The widths and the four-phonon share may be too high, and the conductivity too low, since the crystal has stiff bonds, with phonons up to 3201 cm⁻¹, and where such bonds swing, as in a molecular ion, this method can overstate four-phonon scattering. Hydrogen's zero-point motion is large, and its effect on the force constants is left out. In our test, r²SCAN gave LiH 1.5 times its measured conductivity, and NaH 3 times a pressed pellet's.", "A separate calculation of its harmonic spectrum, by frozen waves, found no imaginary mode at its own wavevectors."]}, "run_times": {"this_property": ["Drawing of randomly displaced supercells: 7 s on 4 vCPUs (AMD EPYC).", "r²SCAN+rVV10 single point, 146 runs: from 6 s (93 atoms, 2×2×2 k-mesh) to 40 s (155 atoms, 4 k-points) on 16 vCPUs, summing to 25 min.", "r²SCAN DFPT permittivity and Born charges with their ground state (31 atoms, 36 k-points, further k-points of its own for the field's response): 38 s on 16 vCPUs (Intel Xeon).", "phono3py and FourPhonon, phonon Boltzmann transport with three-phonon scattering and randomly sampled four-phonon processes, after a fit of force constants to given forces (31 atoms, 165 three-phonon q-points): 31 min on 32 vCPUs (AMD EPYC).", "Together these used 23 vCPU-hours."]}}